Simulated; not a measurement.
{"formula": "BeTe", "space_group": "F-43m", "property": "relaxed structure and ground state", "method": {"name": "OFR2", "program": "VASP 6.6.1", "in_general": "The crystal is relaxed with density functional theory in VASP, a plane-wave PAW code, using OFR2, a meta-GGA functional that takes the density's Laplacian in place of the orbitals' kinetic energy, with spin. DFT starts from a learned potential's guess (PET-MAD or PET-OMat) where that lies near the starting structure, and from the starting structure too where the guess goes far. A few collinear magnetic orders are tried wherever a moment survives, and the relaxation keeps the starting symmetry unless such an order lowers it. All this is at 0 K, for perfectly ordered crystals, without zero-point energy, spin–orbit coupling, a Hubbard U or long-range dispersion forces. VASP gives the energies, forces and stresses, and our own optimiser moves the atoms and the cell, with the stress corrected for the finite cutoff. In our tests 14 of 17 magnets with up to four atoms gave a result, for 4 to 38 core-hours each, and most larger ones hadn't after three hours on 16 CPUs. Its stress missed its energy's slope by enough to move the volumes of elemental H, Mn and Fe by 4 to 5%, and its forces on Zr were noisy by up to 0.08 eV/Å. Two elements that it doesn't take here converged in it to energies that seem too low by over 0.1 eV per atom, and a compound could do the same.", "caveats": ["Spin–orbit coupling, which is left out, may narrow this gap. In our tests on 257 tellurides, pooled over methods from PBE and r²SCAN to hybrids and G₀W₀, it took 0.2 eV off the gap in the median, and up to 0.6.", "In our tests this functional took one or more elements, which it isn't run on, to energies that seem too low by over 0.1 eV per atom. A compound could do the same."]}, "values": {"volume_Å3_per_atom": 22.41, "density_g_per_cm3": 5.06, "formation_energy_eV_per_atom": -0.436, "band_gap_eV": 2.15, "least_direct_gap_eV": 3.79, "magnetic_order": "none"}, "structure": {"cell": {"a": 5.639}, "sites": [["Be", "4a", 0, 0, 0], ["Te", "4c", 0.25, 0.25, 0.25]], "relaxed_in": "OFR2", "starting_structure": "a calculated one from the Materials Project", "before_relaxation": {"space_group": "F-43m", "cell": {"a": 5.663}, "sites": [["Be", "4a", 0, 0, 0], ["Te", "4c", 0.25, 0.25, 0.25]]}}, "notes_on_the_results": {"notes": ["Relaxed BeTe: space group F-43m, 2 atoms in the primitive cell, 22.41 Å³ per atom, 5.06 g/cm³", "Neighbours: Be has 4 Te at 2.44 Å [BeTe₄ tetrahedron]. Te has 4 Be at 2.44 Å. The shortest Be–Be distance is 3.99 Å.", "Formation energy: −0.436 eV per atom, from hcp Be (space group P6_3/mmc) and trigonal Te (space group P3_121).", "Magnetism: no moments survive from a start with parallel spins.", "Band gap (OFR2): 2.15 eV, indirect, from Γ to X. The least direct gap is 3.79 eV, at Γ. Spin–orbit coupling, which is left out, may narrow this gap. In our tests on 257 tellurides, pooled over methods from PBE and r²SCAN to hybrids and G₀W₀, it took 0.2 eV off the gap in the median, and up to 0.6."]}, "run_times": {"this_calculation": ["VASP, OFR2 single point, 2 runs (2 atoms): 15 s (5×5×5 k-mesh, spin-polarised, light settings) and 26 s (432 k-points) on 4 vCPUs (AMD EPYC).", "The learned potential PET-OMat, finite-difference Hessian to precondition DFT's relaxation (2 atoms): 8 s on 4 vCPUs (AMD EPYC).", "VASP, OFR2 relaxation (2 atoms, 5×5×5 k-mesh, 3 steps): 41 s on 4 vCPUs (AMD EPYC).", "VASP, OFR2 single point with band energies (2 atoms, 6×6×6 k-mesh, bands at 79 k-points): 29 s on 4 vCPUs (Intel Xeon).", "Together these used 7.9 vCPU-minutes."]}}